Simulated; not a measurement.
{"formula": "La2Pd2Ge3", "space_group": "Cmcm", "property": "relaxed structure and formation energy", "method": {"name": "r²SCAN", "program": "dft", "known_error": "On alloys and other crystals with few anions or none in our tests, it missed measured formation enthalpies by 0.05 eV per atom and volumes by 1.5% on average. Its competing phases and elements may have used any of our builds. Put on one zero, their energies agreed within 0.13 meV per atom in nine of ten, but about one magnetic run in fifty ended in another state."}, "notes": ["A learned potential took the relaxation's first steps, and DFT finished it. No distortion of lower symmetry was looked for, except any that an order of spins or orbitals brings, so the crystal may be unstable against one.", "The hull is built from a list of measured and predicted phases of these elements, in the same method. Most of those were relaxed by a learned potential and then loosely by DFT, which in a few left the potential's cell as it was.", "In our tests the cohesive energies of 22 transition metals missed by 0.4 eV per atom on average, and a compound carries its elements' errors in proportion.", "The states at the Fermi level are averaged over about 0.1 eV.", "A label such as La1 counts that element's sites, in the structure's order.", "The formation energy is relative to double hcp La, fcc Pd (ferromagnetic in r²SCAN, unlike the real metal; the moments lower that metal by about 10 meV per Pd atom) and diamond Ge.", "Our list of phases has no other structure of this formula, so none was compared."], "values": {"formation_energy_eV_per_atom": -0.918, "energy_above_hull_meV_per_atom": 41, "cohesive_energy_eV_per_atom": 4.87, "band_gap_eV": 0.0, "states_at_fermi_level_per_eV_per_atom": 0.44, "unenhanced_sommerfeld_coefficient_mJ_per_K2_per_mol_of_atoms": 1.03, "density_g_per_cm3": 7.93, "volume_Å3_per_atom": 21.2, "magnetic_order": "none", "dimensions_of_bonding": 3, "is_polar": false, "nearest_neighbours_Å": {"Ge–Ge": 2.52, "Pd–Ge": 2.63, "La–Pd": 3.1, "La–Ge": 3.13}, "neighbours": {"La1": "9 Ge (1 at 3.16, 4 at 3.17 and 4 at 3.37 Å), 4 Pd at 3.74 Å and 5 La (1 at 4.00, 2 at 4.06 and 2 at 4.13 Å)", "La2": "6 Pd (2 at 3.10 and 4 at 3.16 Å), 6 Ge (4 at 3.13 and 2 at 3.16 Å) and 3 La (1 at 4.00 and 2 at 4.06 Å) [2 more Ge at 3.78 Å]", "Pd": "4 Ge (1 at 2.63, 2 at 2.67 and 1 at 2.68 Å), 3 Pd (1 at 2.86 and 2 at 3.07 Å) and 3 La (1 at 3.10 and 2 at 3.16 Å)", "Ge1": "6 Pd (2 at 2.63 and 4 at 2.67 Å) and 3 La at 3.16 Å [2 more La at 3.78 Å]", "Ge2": "2 Ge at 2.52 and 2.58 Å, 1 Pd at 2.68 Å and 6 La (2 at 3.13, 2 at 3.17 and 2 at 3.37 Å)"}, "lowest_mixture_of_other_formulas": [{"formula": "La2Pd3Ge3", "space_group": "Pmmn", "share_of_atoms": 0.571, "formation_energy_eV_per_atom": -0.944, "structure_is_by_analogy": true}, {"formula": "La2PdGe3", "space_group": "Fmmm", "share_of_atoms": 0.429, "formation_energy_eV_per_atom": -0.979, "structure_is_from": "Alexandria"}], "energy_above_that_mixture_meV_per_atom": 41}, "structure": {"cell": {"a": 4.412, "b": 18.843, "c": 7.14}, "sites": [["La", "4c", 0, 0.055, 0.25], ["La", "4c", 0, 0.8426, 0.25], ["Pd", "8f", 0, 0.3035, 0.5498], ["Ge", "4c", 0, 0.2226, 0.25], ["Ge", "8f", 0, 0.4386, 0.069]], "relaxed_in": "r²SCAN", "before_relaxation": {"source": "a calculated one from the Alexandria database", "space_group": "Cmcm", "cell": {"a": 4.418, "b": 18.876, "c": 7.18}, "sites": [["La", "4c", 0, 0.0542, 0.25], ["La", "4c", 0, 0.8428, 0.25], ["Pd", "8f", 0, 0.3042, 0.5493], ["Ge", "4c", 0, 0.2222, 0.25], ["Ge", "8f", 0, 0.4382, 0.0683]]}}, "notes_on_the_results": {"notes": ["The relaxed crystal is itself among the listed phases, one from Alexandria.", "No lower state came from starting with parallel or opposed spins."]}, "run_times": {"relaxation_and_ground_state": ["The learned potential PET-MAD, first guess at the structure, which DFT may not use (14 atoms): 8 s on 4 vCPUs (Intel Xeon).", "r²SCAN single point, 3 runs (14 atoms): from 21 s (135 k-points, light settings) to 27 s (36 k-points, spin-polarised) on 4 vCPUs (AMD EPYC), summing to 72 s.", "r²SCAN single point, 9 runs: from 11 s (14 atoms, 135 k-points, spin-polarised, light settings) to 21 s (28 atoms, 72 k-points, spin-polarised, light settings) on 16 vCPUs (AMD EPYC), summing to 2.4 min.", "r²SCAN relaxation (14 atoms, 120 k-points, 5 steps): 16 s on 16 vCPUs (AMD EPYC).", "r²SCAN single point with band energies (14 atoms, 162 k-points, bands at 166 k-points): 19 s on 16 vCPUs (AMD EPYC).", "Together these used 54 vCPU-minutes."]}}